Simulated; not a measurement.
{"formula": "Y3Ga4Al7", "space_group": "C2/m", "property": "electric field gradients and quadrupole couplings", "method": {"name": "r²SCAN", "program": "dft", "known_error": "In our tests on 74 crystals, 83 quadrupole couplings of various elements lay typically 10% from the measured ones, and within 25% four times in five, though small ones can be far off."}, "notes": ["The gradients are for atoms at rest. Vzz is the tensor's principal value of largest size. A coupling is the size of eQVzz/h, for the isotope's tabulated quadrupole moment Q (Stone, IAEA, INDC(NDS)-0833, 2021). A site's number counts its element's sites in the structure's order."], "caution": "Some of these results are doubtful; see the notes after them.", "values": {"sites": {"Y1": {"Vzz_1e21_V_per_m2": -1.91, "asymmetry": 0.29}, "Y2": {"Vzz_1e21_V_per_m2": 1.34, "asymmetry": 0.29}, "Ga1": {"Vzz_1e21_V_per_m2": 3.44, "asymmetry": 0.24, "isotope": "69Ga", "quadrupole_coupling_size_MHz": 14.2, "highest_NQR_line_MHz": 7.19}, "Ga2": {"Vzz_1e21_V_per_m2": 2.86, "asymmetry": 0.19, "isotope": "69Ga", "quadrupole_coupling_size_MHz": 11.8, "highest_NQR_line_MHz": 5.96}, "Al1": {"Vzz_1e21_V_per_m2": 2.11, "asymmetry": 0.53, "Vzz_axis": "at 45° to its shortest bond (to Ga)", "isotope": "27Al", "quadrupole_coupling_size_MHz": 7.47, "highest_NQR_line_MHz": 2.14}, "Al2": {"Vzz_1e21_V_per_m2": 1.16, "asymmetry": 0.93, "Vzz_axis": "at 89° to its shortest bond (to Ga)", "isotope": "27Al", "quadrupole_coupling_size_MHz": 4.13, "highest_NQR_line_MHz": 1.1}, "Al3": {"Vzz_1e21_V_per_m2": 0.66, "asymmetry": 0.89, "Vzz_axis": "along a", "isotope": "27Al", "quadrupole_coupling_size_MHz": 2.33, "highest_NQR_line_MHz": 0.628}, "Al4": {"Vzz_1e21_V_per_m2": -0.87, "asymmetry": 0.87, "Vzz_axis": "at 39° to its shortest bond (to Ga)", "isotope": "27Al", "quadrupole_coupling_size_MHz": 3.08, "highest_NQR_line_MHz": 0.833}}}, "structure": {"cell": {"a": 15.839, "b": 4.169, "c": 9.822, "beta": 125.95}, "sites": [["Y", "2a", 0, 0, 0], ["Y", "4i", 0.3206, 0, 0.316], ["Ga", "4i", 0.1209, 0, 0.8411], ["Ga", "4i", 0.3375, 0, 0.7317], ["Al", "2c", 0, 0, 0.5], ["Al", "4i", 0.1566, 0, 0.4243], ["Al", "4i", 0.3231, 0, 0.9768], ["Al", "4i", 0.4898, 0, 0.7067]], "relaxed_in": "r²SCAN", "starting_structure": "a calculated one from the Alexandria database"}, "ground_state": {"method": "r²SCAN", "program": "dft", "energy_above_hull_meV_per_atom": 12, "magnetic_order": "none"}, "notes_on_the_results": {"notes": ["By Löwdin's projections, Al1's p orbital along the axis of Vzz holds 0.58 electrons, and the two across it 0.73 each on average; Al2's p orbital along the axis of Vzz holds 0.64 electrons, and the two across it 0.72 each on average; Al4's p orbital along the axis of Vzz holds 0.77 electrons, and the two across it 0.67 each on average. These counts move charge from anions to cations, so they compare only between sites with like neighbours, and to about 0.03 electron. In our tests an imbalance of under 0.2 electron followed the gradient poorly.", "At Y1, Y2, Ga1 and Ga2, a coarser mesh of k-points may change the gradient by up to a quarter, or by 0.04 × 10²¹ V/m² where it is small.", "Where the asymmetry is near 1, Vzz's sign and axis say little."]}, "run_times": {"this_property": ["r²SCAN single point with electric field gradients, 2 runs (14 atoms): 10 s (375 k-points) and 16 s (675 k-points) on 16 vCPUs (AMD EPYC).", "r²SCAN single point (14 atoms, 375 k-points): 15 s on 16 vCPUs (AMD EPYC).", "Together these used 11 vCPU-minutes."]}}